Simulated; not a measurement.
{"formula": "SrAg2Si2", "space_group": "P4/nmm", "property": "Bader charges", "method": {"name": "r²SCAN, with Bader's analysis of the density", "program": "our DFT code", "known_error": "In our tests on over 100 crystals, our DFT code's and VASP's mean charges of an element differed by 0.01 e in the median, and by about 0.3 e at most, in perchlorates, where our DFT code's match a calculation with all the electrons."}, "notes": ["Sites are numbered by element in the order of the structure's list, and are given only where an element's atoms differ by 0.05 e or more.", "A Bader charge is not an oxidation state: in a salt it's usually smaller, and in an alloy it also counts how the atoms share the space.", "Our own script averages the atoms' charges, and gives any maximum of the density on a bond between two like atoms of a non-metal or metalloid to those atoms.", "Electrons between the atoms, as in an electride, count as an atom's unless the density has a maximum there."], "caution": "The crystal's structure or ground state is in some doubt; see the notes after the results.", "values": {"mean_charges_e": {"Sr": 1.4, "Ag": -0.51, "Si": -0.19}, "charges_of_unlike_sites_e": {"Ag1": -0.39, "Ag2": -0.64, "Si1": -0.09, "Si2": -0.29}, "mean_basin_volumes_Å3": {"Sr": 18.5, "Ag": 21.5, "Si": 20.4}}, "structure": {"origin_choice": 2, "cell": {"a": 4.359, "c": 10.757}, "sites": [["Sr", "2c", 0.25, 0.25, 0.2497], ["Ag", "2a", 0.75, 0.25, 0], ["Ag", "2c", 0.25, 0.25, 0.6313], ["Si", "2b", 0.75, 0.25, 0.5], ["Si", "2c", 0.25, 0.25, 0.8675]], "relaxed_in": "r²SCAN", "starting_structure": "a guess, made by putting other elements into a known structure and scaling its cell"}, "ground_state": {"method": "r²SCAN", "program": "our DFT code", "energy_above_hull_meV_per_atom": 144, "magnetic_order": "none"}, "notes_on_the_results": {"notes": ["The remaining notes are on the crystal's structure and ground state.", "Another structure of this formula, a measured one (COD 7209362) in space group I4/mmm, lies 134 meV per atom below the crystal."]}, "run_times": {"this_property": ["Our DFT code, r²SCAN single point with Bader charges (10 atoms, 432 k-points): 38 s on 4 vCPUs (Intel Xeon)."]}}